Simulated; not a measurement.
{"formula": "BaAg2Te2", "space_group": "Pnma", "property": "dielectric response", "method": {"name": "r²SCAN perturbation theory for the field, and r²SCAN+rVV10 finite displacements for the vibrations, at 0 K", "program": "our DFT code"}, "notes": ["In our tests on crystals that have gaps under 1.5 eV and no Pb or Bi, the electronic permittivity was up to 40% off.", "The indices and the reflectance, at normal incidence, hold well below the gap and above the vibrations, and the polarisability is by Clausius and Mossotti's relation. A single permittivity is a mean over directions, and the single index and the reflectance follow from the mean electronic permittivity. The principal indices are listed lowest first, and the birefringence is their spread.", "Tensors have x along a and y in the plane of a and b, and a Born tensor is that of the atom at its site's listed position, with a row for each direction of the field. An element's sites are numbered in the structure's order.", "The listed frequencies are harmonic, at Γ and transverse, with each degenerate set given once. Stability away from Γ wasn't calculated.", "The values leave out spin–orbit coupling.", "The remaining notes are on the crystal's structure and ground state.", "r²SCAN+rVV10 puts Cu's and Ag's filled d levels too high, so such a compound's gap is typically 0.6 to 1.1 eV too narrow, and can close.", "With spin–orbit coupling a gap in r²SCAN+rVV10 is usually too narrow, so it needn't be nearer the real one than the gap without."], "caution": "Some of these results are doubtful; see the notes after them.", "structure": {"cell": {"a": 10.908, "b": 4.602, "c": 11.824}, "sites": [["Ag", "4c", 0.0566, 0.25, 0.0816], ["Ag", "4c", 0.0574, 0.25, 0.5475], ["Ba", "4c", 0.2543, 0.25, 0.8066], ["Te", "4c", 0.3149, 0.25, 0.5196], ["Te", "4c", 0.4794, 0.25, 0.1886]], "relaxed_in": "r²SCAN+rVV10", "starting_structure": "a calculated one from the Materials Project"}, "values": {"static_permittivity": 16.0, "electronic_permittivity": 9.1, "ionic_permittivity": 6.89, "refractive_index": 3.02, "principal_refractive_indices": [2.968, 2.983, 3.099], "birefringence": 0.131, "reflectance_below_the_gap": 0.252, "electronic_polarisability_Å3_per_formula_unit": 25.9, "static_permittivity_tensor": [[16.8, 0, 0], [0, 15.1, 0], [0, 0, 16.1]], "electronic_permittivity_tensor": [[8.9, 0, 0], [0, 8.81, 0], [0, 0, 9.6]], "born_charges_e": [{"site": "Ag1", "mean": 1.1, "tensor": [[1.01, 0, -0.07], [0, 1.08, 0], [0.09, 0, 1.22]]}, {"site": "Ag2", "mean": 1.1, "tensor": [[1.05, 0, 0.07], [0, 1.22, 0], [0.04, 0, 1.03]]}, {"site": "Ba", "mean": 2.87, "tensor": [[2.81, 0, -0.5], [0, 2.68, 0], [0.5, 0, 3.13]]}, {"site": "Te1", "mean": -2.58, "tensor": [[-2.65, 0, 0.02], [0, -2.26, 0], [0.26, 0, -2.83]]}, {"site": "Te2", "mean": -2.49, "tensor": [[-2.22, 0, 0.12], [0, -2.72, 0], [0.29, 0, -2.54]]}], "infrared_active_frequencies_cm-1": [33, 35, 38, 45, 52, 59, 68, 72, 76, 78, 83, 92, 94, 97, 99, 102, 112, 128, 130, 132, 136, 139], "permittivity_that_each_adds": [0.06, 0.04, 0.13, 0.07, 0.13, 0.01, 0.54, 1.2, 0.04, 0.31, 0.33, 0.46, 0.0, 1.14, 0.16, 0.0, 1.57, 0.36, 0.18, 0.02, 0.11, 0.01], "other_optical_frequencies_cm-1": [5, 5, 27, 30, 32, 39, 42, 46, 54, 56, 66, 67, 68, 70, 73, 75, 79, 80, 83, 85, 95, 97, 100, 105, 109, 120, 127, 132, 133, 134, 137, 138, 139, 145, 149], "highest_polar_longitudinal_frequency_cm-1": 143}, "ground_state": {"method": "r²SCAN+rVV10", "program": "our DFT code", "energy_above_hull_meV_per_atom": 0, "magnetic_order": "none"}, "notes_on_the_results": {"notes": ["The least direct gap is only 1.10 eV in r²SCAN, whose gaps are usually too narrow, so the electronic permittivity and the figures that follow from it may be too large. In our tests r²SCAN's ε∞ was 7% above measurement in GaAs, but 29% in Cu₂O, whose band edge has d states.", "Of the 6.89 that the ions add to the mean permittivity, 1.57 comes from the vibration at 112 cm⁻¹ (kinetic energy 51% Te and 41% Ba), 1.20 from that at 72 cm⁻¹ (43% Ba, 41% Ag and 15% Te) and 1.14 from that at 97 cm⁻¹ (62% Te and 34% Ag). The lowest vibration that adds 0.1 or more is at 38 cm⁻¹ (74% Ag and 25% Te), and adds 0.13. The polar vibrations' mean frequency, weighted by what each adds and taken over inverse squares, is 83 cm⁻¹. That leaves out those under 38 cm⁻¹, which together add only 0.10.", "The lowest optical vibration's kinetic energy is 44% Ag, 39% Te and 17% Ba, and the highest one's 74% Te and 23% Ag.", "The lowest frequency is too near zero to tell whether the crystal would distort, since for such a vibration a real one under 20 cm⁻¹ can't be told from an imaginary one.", "The structure's symmetry forbids piezoelectricity.", "The remaining notes are on the crystal's structure and ground state.", "An estimate puts this formula's other structure higher. It rests on a stored DFT result in VASP's r²SCAN+rVV10, shifted by a fit to the scale of our DFT code's r²SCAN+rVV10. Only the shift depends on a structure that a learned potential relaxed.", "The ground state's band edges weren't searched for again with spin–orbit coupling, so its gap with that may be too wide."], "on_the_method": {"known_error": "In our tests against measurements, in r²SCAN, electronic permittivities over 5, in transition metals' compounds, were typically 16% too high (12 crystals), and static ones under 20 in those compounds were 13% off (10, mostly measured at room temperature)."}}, "run_times": {"this_property": ["Our DFT code, r²SCAN+rVV10 finite-difference Γ-point phonons with their ground state (20 atoms, 40 k-points): 4.5 min on 16 vCPUs (AMD EPYC).", "Our DFT code, r²SCAN DFPT permittivity and Born charges with their ground state (20 atoms, 40 k-points, 160-point k-mesh for the density and further k-points of its own for the field's response): 7.4 min on 16 vCPUs (AMD EPYC).", "Together these used 3.2 vCPU-hours."]}}